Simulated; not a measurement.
{"formula": "Pt6Ge2Si", "space_group": "P-62m", "property": "electric field gradients and quadrupole couplings", "method": {"name": "r²SCAN", "program": "dft", "known_error": "These runs use's own PAW data, which differ from the ground state's."}, "notes": ["The gradients are for atoms at rest. Vzz is the tensor's principal value of largest size. A coupling is the size of eQVzz/h, for the isotope's tabulated quadrupole moment Q (Stone, IAEA, INDC(NDS)-0833, 2021). A site's number counts its element's sites in the structure's order.", "Spin–orbit coupling is left out, which can move the gradients at and beside Pt. In our tests it moved some heavy elements' by next to nothing, and Bi's in Bi₂Se₃ by over half."], "caution": "Some of these results are doubtful; see the notes after them.", "structure": {"cell": {"a": 6.596, "c": 3.612}, "sites": [["Pt", "3f", 0.2667, 0, 0], ["Pt", "3g", 0.6215, 0, 0.5], ["Ge", "2c", "1/3", "2/3", 0], ["Si", "1b", 0, 0, 0.5]], "relaxed_in": "r²SCAN", "starting_structure": "a calculated one from the Open Quantum Materials Database"}, "values": {"sites": {"Pt1": {"Vzz_1e21_V_per_m2": 3.42, "asymmetry": 0.3, "Vzz_axis": "at right angles to c"}, "Pt2": {"Vzz_1e21_V_per_m2": 4.55, "asymmetry": 0.44, "Vzz_axis": "along c"}, "Ge": {"Vzz_1e21_V_per_m2": 8.26, "asymmetry": 0.0, "isotope": "73Ge", "quadrupole_coupling_size_MHz": 39.2, "highest_NQR_line_MHz": 6.53}, "Si": {"Vzz_1e21_V_per_m2": 0.21, "asymmetry": 0.0}}}, "ground_state": {"method": "r²SCAN", "program": "dft", "energy_above_hull_meV_per_atom": 73, "magnetic_order": "none"}, "notes_on_the_results": {"notes": ["By Löwdin's projections in the DFT code, Pt1's d orbitals hold 9.03 electrons, and dxy + dx²−y² − (dxz + dyz)/2 − dz² is +0.03, with z along the axis of Vzz; Pt2's d orbitals hold 9.08 electrons, and dxy + dx²−y² − (dxz + dyz)/2 − dz² is +0.04, with z along the axis of Vzz. These counts move charge from anions to cations, so they compare only between sites with like neighbours, and to about 0.03 electron. A positive imbalance makes Vzz more positive, but uneven p orbitals, which aren't counted, often outweigh it.", "The gradient at Pt1 and Pt2 is what is left of large parts that cancel.", "At Ge and Si, a coarser mesh of k-points may change the gradient by up to a quarter, or by 0.04 × 10²¹ V/m² where it is small.", "We haven't compared a gradient at Pt1 and Pt2 with measurement, so the known error doesn't cover it."]}, "run_times": {"this_property": ["r²SCAN single point with electric field gradients (9 atoms, 3,887 k-points): 2.6 min on 4 vCPUs (Intel Xeon).", "r²SCAN single point with electric field gradients on a coarser k-mesh as a check (9 atoms, 1,800 k-points): 1.8 min on 4 vCPUs (Intel Xeon).", "r²SCAN single point (9 atoms, 896 k-points): 31 s on 4 vCPUs (AMD EPYC).", "Together these used 20 vCPU-minutes."]}}